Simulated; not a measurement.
{"material": "amorphous Hf₀.₉Sr₀.₁O₁.₁₆N₀.₅ on GaN", "family": "amorphous insulators on GaN and silicon carbide", "design": {"channel": "GaN", "host": "Hf", "guest": "Sr", "share": 0.1, "nitrogen": 0.3}, "what": "one cell of amorphous Hf₀.₉Sr₀.₁O₁.₁₆N₀.₅", "formula": "Hf36Sr4N20O46", "method": "Quenched from the melt with the learned potential PET-MAD, which also gave the vibrations, and relaxed with its cell in r²SCAN (our DFT code). The gap with vibrations is from one snapshot, so its difference from the gap at rest is noisy. A gap is at Γ. It passes over one filled level for every 20 anions, and up to as many empty ones that are spread over fewer than ten atoms. The optical permittivity is from r²SCAN in VASP.", "check_against_measurements": {"summary": "Barriers for holes were compared with 18 photoemission values from three groups, mostly of simple oxides on GaN. A change of insulator within one group's values was 0.63 eV off, against 1.03 eV for predicting no change, but among the metal oxides alone it was hardly better than predicting no change. Barriers for electrons failed the same check (1.6 eV off, no better than no change), and oxynitrides, the interface's own dipole and the other properties are unchecked.", "properties": {"barrier for holes": {"bar": "missed, with an error in a change of 0.63 eV, where 0.5 was allowed and predicting no change gives 1.03", "least_change_taken_as_resolved": "0.65 eV"}}, "failed": {"barrier for electrons": "an error in a change of 1.63 eV, against a bar of 0.50 and 1.60 for predicting no change"}}, "known_limit": "Against 12 measured cases on GaN and SiC, ten of this method's conduction edges were within about 0.8 eV, as often high as low. MgO's was about 3 eV too low, and that of an oxide of Al and Ti 1.5 eV too high. So a change in the barrier for electrons between insulators was no better than predicting none.", "caveats": ["By our own rule, a cell is partly crystallised if its cations' strongest Bragg peak is over half a perfect crystal's. Glassy ones have 0.15 to 0.4 of it, and some lie between.", "The hybrid's gaps of these glasses can miss those of real films by about 2 eV either way. Silica's is 9.9 eV against a measured 8.9 (Afanas'ev and Stesmans, 2000), and MgO's barriers on GaN are 2.3 eV for holes and 0.1 for electrons, against a measured 1.2 and 2.8 (Supardan and colleagues, 2019)."], "quench_ps": 13.8, "partly_crystallised": false, "density_g_cm3": 8.907, "optical_permittivity_zz": 4.941, "gap_ev": {"r2scan": 3.237, "hse06": 4.025, "dielectric_dependent_pbe0": 4.392, "dielectric_dependent_pbe0_with_vibrations": 4.079}, "cations": {"Hf": {"anions_around": 6.111, "median_bond_angstrom": 2.128}, "Sr": {"anions_around": 6.25, "median_bond_angstrom": 2.575}}, "largest_force_left_ev_angstrom": 0.025, "structure_from_learned_potential": {"lattice_angstrom": [[11.367, 0.0, 0.0], [0.0, 11.367, 0.0], [0.0, 0.0, 11.367]], "sites_fractional": [["O", 0.0808, 0.6287, 0.5806], ["O", 0.3855, 0.5498, 0.7506], ["O", 0.5359, 0.1156, 0.468], ["O", 0.31, 0.7508, 0.5237], ["N", 0.8791, 0.5404, 0.8641], ["N", 0.4471, 0.9574, 0.6264], ["Hf", 0.5422, 0.258, 0.294], ["Hf", 0.2807, 0.8853, 0.6296], ["Hf", 0.6258, 0.9916, 0.5818], ["O", 0.516, 0.3232, 0.6961], ["Hf", 0.4802, 0.9618, 0.8084], ["O", 0.6208, 0.0569, 0.7488], ["N", 0.8001, 0.638, 0.3491], ["Hf", 0.0344, 0.494, 0.9366], ["Hf", 0.262, 0.1195, 0.9136], ["O", 0.7631, 0.3105, 0.661], ["Hf", 0.06, 0.9757, 0.0972], ["Sr", 0.3538, 0.1875, 0.5998], ["N", 0.5432, 0.7981, 0.8356], ["O", 0.293, 0.688, 0.9658], ["Hf", 0.631, 0.2691, 0.5486], ["Hf", 0.4336, 0.975, 0.3921], ["Hf", 0.5227, 0.0548, 0.0901], ["O", 0.6653, 0.2896, 0.9201], ["N", 0.5815, 0.869, 0.4328], ["N", 0.0149, 0.3818, 0.1756], ["Hf", 0.064, 0.0414, 0.7458], ["O", 0.6515, 0.5433, 0.7594], ["O", 0.3865, 0.8228, 0.3018], ["N", 0.1326, 0.489, 0.3702], ["Hf", 0.6722, 0.7245, 0.7265], ["O", 0.757, 0.6902, 0.0773], ["O", 0.9765, 0.3669, 0.6617], ["O", 0.2372, 0.7429, 0.7351], ["Hf", 0.1105, 0.0847, 0.4226], ["N", 0.3861, 0.5488, 0.5061], ["Hf", 0.3508, 0.7664, 0.1295], ["N", 0.1931, 0.1635, 0.0775], ["O", 0.695, 0.2933, 0.3828], ["Hf", 0.287, 0.2117, 0.2213], ["N", 0.4495, 0.1256, 0.9394], ["O", 0.2685, 0.0056, 0.4753], ["O", 0.5484, 0.5882, 0.3282], ["Hf", 0.0271, 0.3448, 0.3477], ["Hf", 0.5131, 0.5039, 0.634], ["Hf", 0.823, 0.4827, 0.7059], ["Hf", 0.88, 0.7433, 0.2049], ["N", 0.2953, 0.9555, 0.8142], ["O", 0.57, 0.6768, 0.5803], ["N", 0.4718, 0.4464, 0.9939], ["Hf", 0.7586, 0.7852, 0.4475], ["O", 0.3056, 0.3259, 0.8571], ["Hf", 0.3001, 0.413, 0.4257], ["Hf", 0.1424, 0.3448, 0.731], ["O", 0.8054, 0.8728, 0.3025], ["O", 0.3062, 0.603, 0.2007], ["O", 0.9287, 0.1206, 0.0874], ["O", 0.6647, 0.9648, 0.0302], ["N", 0.9374, 0.8553, 0.0749], ["O", 0.4577, 0.8919, 0.0583], ["O", 0.8912, 0.4404, 0.4172], ["O", 0.2059, 0.8635, 0.0811], ["Hf", 0.4651, 0.7062, 0.4339], ["Hf", 0.8983, 0.209, 0.5951], ["O", 0.0334, 0.6825, 0.2832], ["O", 0.0599, 0.0095, 0.276], ["O", 0.092, 0.9091, 0.6342], ["O", 0.7631, 0.7872, 0.8674], ["Sr", 0.7078, 0.4773, 0.0015], ["O", 0.0698, 0.143, 0.5883], ["Hf", 0.0385, 0.249, 0.0607], ["Hf", 0.7042, 0.4856, 0.3625], ["N", 0.838, 0.6409, 0.6257], ["Sr", 0.8158, 0.0836, 0.2748], ["O", 0.902, 0.1005, 0.7367], ["O", 0.9401, 0.7904, 0.481], ["O", 0.1546, 0.5135, 0.8013], ["O", 0.6246, 0.4162, 0.2096], ["Hf", 0.904, 0.7245, 0.9512], ["O", 0.465, 0.319, 0.4617], ["N", 0.1902, 0.2355, 0.3693], ["Hf", 0.9757, 0.6028, 0.4305], ["N", 0.4208, 0.0945, 0.2489], ["Hf", 0.5005, 0.2987, 0.8812], ["O", 0.5103, 0.6757, 0.0953], ["O", 0.9482, 0.1905, 0.4135], ["O", 0.7486, 0.1209, 0.5369], ["O", 0.191, 0.17, 0.7591], ["O", 0.7421, 0.8601, 0.6197], ["Hf", 0.126, 0.5485, 0.187], ["Hf", 0.6178, 0.7959, 0.0008], ["Hf", 0.194, 0.8258, 0.8936], ["Hf", 0.2543, 0.5951, 0.6304], ["O", 0.653, 0.4562, 0.5291], ["Hf", 0.3206, 0.5095, 0.9169], ["N", 0.0992, 0.0057, 0.9174], ["O", 0.0283, 0.3161, 0.9012], ["O", 0.6354, 0.1605, 0.1782], ["N", 0.3859, 0.3576, 0.2436], ["O", 0.1938, 0.4657, 0.0366], ["Sr", 0.7727, 0.1073, 0.9053], ["Hf", 0.9799, 0.752, 0.6488], ["O", 0.0247, 0.7766, 0.8282], ["Hf", 0.4682, 0.5087, 0.1699], ["N", 0.2365, 0.3894, 0.5934], ["N", 0.0039, 0.6159, 0.0649]]}, "structure_after_r2scan": {"lattice_angstrom": [[11.779, -0.385, 0.11], [-0.385, 11.0, 0.15], [0.11, 0.15, 11.228]], "sites_fractional": [["O", 0.0924, 0.6179, 0.5561], ["O", 0.3872, 0.5471, 0.7401], ["O", 0.5282, 0.1381, 0.4665], ["O", 0.3272, 0.7671, 0.5453], ["N", 0.8704, 0.5427, 0.8731], ["N", 0.4427, 0.9727, 0.6351], ["Hf", 0.5364, 0.254, 0.3041], ["Hf", 0.2778, 0.9011, 0.6438], ["Hf", 0.6178, 0.9953, 0.5759], ["O", 0.5185, 0.3215, 0.6965], ["Hf", 0.4755, 0.9644, 0.8155], ["O", 0.6171, 0.0678, 0.7459], ["N", 0.8058, 0.6182, 0.3668], ["Hf", 0.0289, 0.4869, 0.8976], ["Hf", 0.2637, 0.114, 0.909], ["O", 0.7661, 0.3024, 0.682], ["Hf", 0.0757, 0.9753, 0.1111], ["Sr", 0.3619, 0.2044, 0.5974], ["N", 0.5442, 0.8006, 0.8406], ["O", 0.3006, 0.6797, 0.9575], ["Hf", 0.6423, 0.2767, 0.5579], ["Hf", 0.4212, 0.974, 0.3985], ["Hf", 0.527, 0.0648, 0.0889], ["O", 0.647, 0.29, 0.9335], ["N", 0.5624, 0.8877, 0.4341], ["N", 0.0044, 0.3874, 0.1681], ["Hf", 0.0455, 0.0241, 0.7606], ["O", 0.651, 0.5442, 0.7701], ["O", 0.3797, 0.8154, 0.3007], ["N", 0.1265, 0.4883, 0.3476], ["Hf", 0.6612, 0.7281, 0.7363], ["O", 0.7612, 0.6888, 0.086], ["O", 0.9724, 0.3831, 0.6888], ["O", 0.1831, 0.7412, 0.7271], ["Hf", 0.1068, 0.074, 0.4468], ["N", 0.3772, 0.5544, 0.4946], ["Hf", 0.3548, 0.7625, 0.1263], ["N", 0.2107, 0.1715, 0.0776], ["O", 0.6968, 0.3083, 0.3819], ["Hf", 0.2769, 0.1759, 0.2387], ["N", 0.4447, 0.1221, 0.9368], ["O", 0.2734, 0.0269, 0.4909], ["O", 0.5454, 0.6022, 0.3234], ["Hf", 0.0255, 0.3245, 0.3389], ["Hf", 0.506, 0.4986, 0.612], ["Hf", 0.812, 0.4897, 0.7086], ["Hf", 0.8622, 0.7475, 0.2172], ["N", 0.2967, 0.9328, 0.83], ["O", 0.5796, 0.6716, 0.5712], ["N", 0.4532, 0.4407, 0.9927], ["Hf", 0.791, 0.7661, 0.4808], ["O", 0.302, 0.3073, 0.8438], ["Hf", 0.2756, 0.4212, 0.4032], ["Hf", 0.1356, 0.3182, 0.7135], ["O", 0.8045, 0.8702, 0.325], ["O", 0.2994, 0.5849, 0.1885], ["O", 0.9671, 0.1186, 0.1323], ["O", 0.6687, 0.9787, 0.0336], ["N", 0.949, 0.8479, 0.0861], ["O", 0.466, 0.8933, 0.0552], ["O", 0.9234, 0.4014, 0.4558], ["O", 0.2126, 0.851, 0.089], ["Hf", 0.4674, 0.715, 0.4308], ["Hf", 0.8982, 0.2241, 0.593], ["O", 0.0069, 0.6559, 0.2499], ["O", 0.1433, 0.0178, 0.2833], ["O", 0.0931, 0.9352, 0.6078], ["O", 0.7559, 0.781, 0.8759], ["Sr", 0.6934, 0.486, 0.0033], ["O", 0.064, 0.1832, 0.5995], ["Hf", 0.063, 0.2575, 0.0595], ["Hf", 0.671, 0.4937, 0.3693], ["N", 0.8543, 0.6576, 0.6293], ["Sr", 0.796, 0.0867, 0.2794], ["O", 0.9003, 0.0967, 0.7325], ["O", 0.9636, 0.7895, 0.4679], ["O", 0.1631, 0.5006, 0.7827], ["O", 0.6051, 0.4207, 0.2085], ["Hf", 0.9055, 0.731, 0.9474], ["O", 0.5067, 0.3684, 0.4702], ["N", 0.1795, 0.241, 0.3786], ["Hf", 0.9835, 0.581, 0.4207], ["N", 0.4262, 0.0875, 0.248], ["Hf", 0.4945, 0.3001, 0.8793], ["O", 0.5116, 0.6732, 0.0953], ["O", 0.9531, 0.1542, 0.4123], ["O", 0.7467, 0.1294, 0.5308], ["O", 0.1958, 0.1367, 0.7443], ["O", 0.7264, 0.8653, 0.6183], ["Hf", 0.1171, 0.5469, 0.1601], ["Hf", 0.6208, 0.8018, 0.0039], ["Hf", 0.178, 0.7991, 0.9108], ["Hf", 0.2549, 0.5895, 0.6259], ["O", 0.6808, 0.4666, 0.5534], ["Hf", 0.313, 0.4995, 0.9072], ["N", 0.1033, 0.0054, 0.9309], ["O", 0.0254, 0.2933, 0.8946], ["O", 0.6337, 0.1718, 0.185], ["N", 0.3796, 0.3406, 0.2633], ["O", 0.1737, 0.4401, 0.0175], ["Sr", 0.7629, 0.1321, 0.8826], ["Hf", 0.016, 0.7517, 0.6372], ["O", 0.9952, 0.8297, 0.8077], ["Hf", 0.456, 0.4981, 0.1666], ["N", 0.2324, 0.3898, 0.5825], ["N", 0.0596, 0.6447, 0.9898]]}, "run_times": ["r²SCAN and HSE06 on the channel's crystal in our DFT code (4 atoms): 11 s on 16 vCPUs (Intel Xeon).", "melt, quench and vibrations of the glass with PET-MAD, 6 runs (106 atoms): 1,792 to 1,857 s each on 4 vCPUs (AMD EPYC).", "r²SCAN relaxation of the glass in our DFT code, 6 runs (106 atoms): 290 to 1,511 s each on 16 vCPUs (AMD EPYC, Intel Xeon).", "levels of the glass in our DFT code, once with HSE06 and twice with dielectric-dependent PBE0, 6 runs (106 atoms): 630 to 1,438 s each on 16 vCPUs (AMD EPYC, Intel Xeon).", "melt and quench of the insulator on the channel with PET-MAD, 10 runs (282 atoms): 533 to 1,415 s each on 16 vCPUs (AMD EPYC, Intel Xeon).", "r²SCAN relaxation of the stack in our DFT code, 10 runs (372 atoms): 473 to 974 s each on 16 vCPUs (AMD EPYC, Intel Xeon)."]}